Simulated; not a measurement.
{"formula": "RhPd6Pt12", "space_group": "R-3", "property": "relaxed structure and formation energy", "method": {"name": "r²SCAN", "program": "dft", "known_error": "On alloys and other crystals with few anions or none in our tests, it missed measured formation enthalpies by 0.05 eV per atom and volumes by 1.5% on average. Its competing phases and elements may have used any of our builds. Put on one zero, their energies agreed within 0.13 meV per atom in nine of ten, but about one magnetic run in fifty ended in another state."}, "notes": ["A learned potential took the relaxation's first steps, and DFT finished it. No distortion of lower symmetry was looked for, except any that an order of spins or orbitals brings, so the crystal may be unstable against one.", "The values with spin–orbit coupling rest on a further run, with no atom moved and the spins started along c. All the others leave it out.", "The hull is built from a list of measured and predicted phases of these elements, in the same method. Most of those were relaxed by a learned potential and then loosely by DFT, which in a few left the potential's cell as it was.", "In our tests the cohesive energies of 22 transition metals missed by 0.4 eV per atom on average, and a compound carries its elements' errors in proportion.", "The states at the Fermi level are averaged over about 0.1 eV.", "A label such as Pt1 counts that element's sites, in the structure's order.", "The formation energy is relative to fcc Rh, fcc Pd (ferromagnetic in r²SCAN, unlike the real metal; the moments lower that metal by about 10 meV per Pd atom) and fcc Pt.", "Our list of phases has no other structure of this formula, so none was compared.", "The magnetic orders were compared without spin–orbit coupling, which is strong on Rh, and can change which is lowest.", "r²SCAN can give a metal moments that are too large, or that the real one lacks, and can choose the wrong order."], "values": {"formation_energy_eV_per_atom": -0.022, "energy_above_hull_meV_per_atom": 14, "cohesive_energy_eV_per_atom": 5.19, "band_gap_eV": 0.0, "states_at_fermi_level_per_eV_per_atom": 1.38, "unenhanced_sommerfeld_coefficient_mJ_per_K2_per_mol_of_atoms": 3.24, "density_g_per_cm3": 17.81, "volume_Å3_per_atom": 15.12, "magnetic_order": "ferromagnetic", "kind_of_order_is_decided_in_this_method": true, "net_moment_μB_per_formula_unit": 7.68, "formation_energy_with_spin_orbit_eV_per_atom": -0.025, "band_gap_with_spin_orbit_eV": 0.0, "states_at_fermi_level_with_spin_orbit_per_eV_per_atom": 1.39, "dimensions_of_bonding": 3, "is_polar": false, "nearest_neighbours_Å": {"Pt–Pt": 2.75, "Pd–Pt": 2.76, "Rh–Pt": 2.76}, "neighbours": {"Rh": "6 Pt at 2.76 Å and 6 Pd at 2.77 Å [cuboctahedron]", "Pd": "7 Pt at 2.76 to 2.80 Å, 4 Pd (2 at 2.76 and 2 at 2.77 Å) and 1 Rh at 2.77 Å [cuboctahedron]", "Pt1": "8 Pt at 2.75 to 2.80 Å and 4 Pd (1 at 2.77, 2 at 2.78 and 1 at 2.80 Å) [cuboctahedron]", "Pt2": "8 Pt at 2.75 to 2.80 Å, 1 Rh at 2.76 Å and 3 Pd (1 at 2.76, 1 at 2.77 and 1 at 2.80 Å) [cuboctahedron]"}, "lowest_mixture_of_other_formulas": [{"formula": "RhPdPt6", "space_group": "P4/mmm", "share_of_atoms": 0.421, "formation_energy_eV_per_atom": -0.033, "structure_is_from": "Alexandria"}, {"formula": "PdPt", "space_group": "R-3m", "share_of_atoms": 0.368, "formation_energy_eV_per_atom": -0.04, "structure_is_from": "the Materials Project"}, {"formula": "Pd3Pt5", "space_group": "R-3m", "share_of_atoms": 0.21, "formation_energy_eV_per_atom": -0.036, "structure_is_from": "Alexandria"}], "energy_above_that_mixture_meV_per_atom": 14}, "structure": {"cell": {"a": 12.102, "c": 6.797}, "sites": [["Rh", "3a", 0, 0, 0], ["Pd", "18f", 0.0168, 0.1394, 0.6669], ["Pt", "18f", 0.0349, 0.2806, 0.3294], ["Pt", "18f", 0.0718, 0.5615, 0.6676]], "relaxed_in": "r²SCAN", "before_relaxation": {"source": "a calculated one from the Alexandria database", "space_group": "R-3", "cell": {"a": 12.19, "c": 6.846}, "sites": [["Rh", "3a", 0, 0, 0], ["Pd", "18f", 0.0171, 0.1401, 0.6665], ["Pt", "18f", 0.0345, 0.2801, 0.3296], ["Pt", "18f", 0.0721, 0.5622, 0.668]]}}, "run_times": {"relaxation_and_ground_state": ["The learned potential PET-MAD, first guess at the structure, which DFT may not use (19 atoms): 12 s on 4 vCPUs (AMD EPYC).", "r²SCAN single point (19 atoms, 32 k-points, spin-polarised): 35 s on 4 vCPUs (Intel Xeon).", "r²SCAN single point, 12 runs: from 9 s (19 atoms, 200 k-points, spin-polarised, light settings) to 1.8 min (38 atoms, 160 k-points, spin-polarised) on 16 vCPUs, summing to 9.3 min.", "r²SCAN relaxation, 4 runs (spin-polarised): from 16 s (19 atoms, 135 k-points, 5 steps) to 4.1 min (38 atoms, 160 k-points, 4 steps) on 16 vCPUs, summing to 7.0 min.", "r²SCAN single point with band energies (19 atoms, 320 k-points, bands at 154 k-points, spin-polarised): 49 s on 16 vCPUs (AMD EPYC).", "r²SCAN single point with density of states (19 atoms, 80 k-points, 640-point k-mesh for the density of states, spin-polarised): 19 s on 16 vCPUs (AMD EPYC).", "r²SCAN+SOC single point with density of states (19 atoms, 80 k-points, 640-point k-mesh for the density of states): 64 s on 16 vCPUs (AMD EPYC).", "Together these used 5.0 vCPU-hours."]}}